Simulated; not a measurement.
{"formula": "Fe2Co3Pt3", "space_group": "Pmmm", "property": "relaxed structure and formation energy", "method": {"name": "r²SCAN", "program": "dft", "known_error": "On magnetic metals in our tests, it missed measured formation enthalpies by 0.08 eV per atom and volumes by 2% on average. Its competing phases and elements may have used any of our builds. Put on one zero, their energies agreed within 0.13 meV per atom in nine of ten, but about one magnetic run in fifty ended in another state."}, "notes": ["A learned potential took the relaxation's first steps, and DFT finished it. No distortion of lower symmetry was looked for, except any that an order of spins or orbitals brings, so the crystal may be unstable against one.", "The values with spin–orbit coupling rest on a further run, with no atom moved and the spins started along c. All the others leave it out.", "The hull is built from a list of measured and predicted phases of these elements, in the same method. Most of those were relaxed by a learned potential and then loosely by DFT, which in a few left the potential's cell as it was.", "In our tests the cohesive energies of 22 transition metals missed by 0.4 eV per atom on average, and a compound carries its elements' errors in proportion.", "The states at the Fermi level are averaged over about 0.1 eV.", "A label such as Co1 counts that element's sites, in the structure's order.", "The formation energy is relative to ferromagnetic bcc Fe, ferromagnetic fcc Co (lower in r²SCAN than its usual form) and fcc Pt.", "Our list of phases has no other structure of this formula, so none was compared.", "r²SCAN puts the magnetic metals Cr, Fe and Co too low in energy beside many of their compounds, so one that has been made can seem unstable, most of all where that element is among its competing phases. In our tests, the formation energies of CoSb, Co₂P, Zr₂Co, HfCo₂, FeGe, FeSi and Cr₃Si lay about 0.1 to 0.2 eV per atom above measured ones, but those of Pt's alloys with Cr or Fe (CrPt₃, FePt, FePt₃ and Fe₃Pt) lay about as far below.", "r²SCAN can give a metal moments that are too large, or that the real one lacks, and can choose the wrong order."], "values": {"formation_energy_eV_per_atom": -0.217, "energy_above_hull_meV_per_atom": 34, "cohesive_energy_eV_per_atom": 5.29, "band_gap_eV": 0.0, "states_at_fermi_level_per_eV_per_atom": 0.47, "unenhanced_sommerfeld_coefficient_mJ_per_K2_per_mol_of_atoms": 1.1, "density_g_per_cm3": 13.87, "volume_Å3_per_atom": 13.08, "magnetic_order": "ferromagnetic", "kind_of_order_is_decided_in_this_method": true, "net_moment_μB_per_formula_unit": 13.17, "formation_energy_with_spin_orbit_eV_per_atom": -0.207, "band_gap_with_spin_orbit_eV": 0.0, "states_at_fermi_level_with_spin_orbit_per_eV_per_atom": 0.5, "dimensions_of_bonding": 3, "is_polar": false, "nearest_neighbours_Å": {"Co–Pt": 2.58, "Fe–Co": 2.58}, "neighbours": {"Fe": "6 Co (2 at 2.58, 2 at 2.63 and 2 at 2.73 Å) and 6 Pt (4 at 2.62 and 2 at 2.69 Å) [cuboctahedron]", "Co1": "4 Fe at 2.58 Å, 4 Co at 2.62 Å and 4 Pt at 2.63 Å [cuboctahedron]", "Co2": "4 Pt at 2.58 Å, 4 Co at 2.62 Å and 4 Fe at 2.63 Å [cuboctahedron]", "Co3": "8 Pt (4 at 2.62 and 4 at 2.68 Å) and 4 Fe at 2.73 Å [cuboctahedron]", "Pt1": "4 Co at 2.62 Å, 4 Fe at 2.69 Å and 4 Pt at 2.73 Å [cuboctahedron]", "Pt2": "6 Co (2 at 2.58, 2 at 2.63 and 2 at 2.68 Å), 4 Fe at 2.62 Å and 2 Pt at 2.73 Å [cuboctahedron]"}, "shortest_distances_of_other_pairs_Å": {"Fe–Fe": 3.64}, "lowest_mixture_of_other_formulas": [{"formula": "FeCoPt2", "space_group": "P4/mmm", "share_of_atoms": 0.667, "formation_energy_eV_per_atom": -0.293, "structure_is_from": "OQMD"}, {"formula": "FeCo", "space_group": "Pm-3m", "share_of_atoms": 0.167, "formation_energy_eV_per_atom": -0.219, "structure_is_from": "the Materials Project"}, {"formula": "Co3Pt", "space_group": "P6_3/mmc", "share_of_atoms": 0.167, "formation_energy_eV_per_atom": -0.117, "structure_is_from": "the Materials Project"}], "energy_above_that_mixture_meV_per_atom": 34}, "structure": {"cell": {"a": 3.644, "b": 3.777, "c": 7.602}, "sites": [["Fe", "2q", 0, 0, 0.2404], ["Co", "1b", 0.5, 0, 0], ["Co", "1e", 0, 0.5, 0], ["Co", "1g", 0, 0.5, 0.5], ["Pt", "1d", 0.5, 0, 0.5], ["Pt", "2t", 0.5, 0.5, 0.241]], "relaxed_in": "r²SCAN", "before_relaxation": {"source": "a calculated one from the Alexandria database", "space_group": "Pmmm", "cell": {"a": 3.71, "b": 3.779, "c": 7.527}, "sites": [["Fe", "2q", 0, 0, 0.2373], ["Co", "1b", 0.5, 0, 0], ["Co", "1e", 0, 0.5, 0], ["Co", "1g", 0, 0.5, 0.5], ["Pt", "1d", 0.5, 0, 0.5], ["Pt", "2t", 0.5, 0.5, 0.2407]]}}, "run_times": {"relaxation_and_ground_state": ["The learned potential PET-OMat, first guess at the structure, which DFT may not use (8 atoms): 11 s on 4 vCPUs (AMD EPYC).", "r²SCAN single point, 14 runs (8 atoms): from 11 s (448 k-points, light settings) to 86 s (448 k-points, spin-polarised, light settings) on 4 vCPUs, summing to 7.5 min.", "r²SCAN single point, 19 runs (spin-polarised): from 18 s (16 atoms, 224 k-points, light settings) to 1.7 min (16 atoms, 243 k-points, light settings) on 16 vCPUs, summing to 13 min.", "r²SCAN relaxation, 3 runs (spin-polarised): from 36 s (16 atoms, 196 k-points, 6 steps) to 77 s (16 atoms, 192 k-points, 6 steps) on 16 vCPUs (AMD EPYC), summing to 2.5 min.", "r²SCAN single point (8 atoms, 448 k-points, spin-polarised, light settings): 79 s on 4 vCPUs (AMD EPYC).", "r²SCAN single point with band energies (8 atoms, 880 k-points, bands at 342 k-points, spin-polarised): 26 s on 16 vCPUs (AMD EPYC).", "r²SCAN single point with density of states (8 atoms, 160 k-points, 1,280-point k-mesh for the density of states, spin-polarised): 14 s on 16 vCPUs (AMD EPYC).", "r²SCAN+SOC single point with density of states (8 atoms, 160 k-points, 1,280-point k-mesh for the density of states): 50 s on 16 vCPUs (AMD EPYC).", "Together these used 5.1 vCPU-hours."]}}